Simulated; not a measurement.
{"formula": "KNdPdO3", "space_group": "C2/m", "property": "effective masses", "method": {"name": "r²SCAN without spin–orbit coupling or phonons, as the bare bands' conductivity masses, averaged over each edge's carriers at 300 K", "program": "Our DFT code and BoltzTraP2 26.3.1"}, "notes": ["A carrier's mass is the harmonic mean over directions.", "The distance to the next band is the least at one k-point, among the states within 0.1 eV of the edge.", "Real 4f levels, which are left out, can lie within the gap, and then take the place of a band edge.", "Values are capped at 50 mₑ. A heavier mass is only rough, and the interpolation's noise can make it far too light.", "Coordinates of k are in the reciprocal axes of the conventional cell.", "The remaining notes are on the crystal's structure and ground state.", "Nd is calculated as trivalent, with its 4f electrons held in the core, so their moment and levels are left out. Its PAW file is pslibrary's, regenerated with an added f projector that was set by agreement with VASP."], "caution": "Some of these results are doubtful; see the notes after them.", "values": {"electron_mass_mₑ": 0.53, "electron_masses_by_direction_mₑ": {"along b": 0.18, "at 4° from a": 12, "at 4° from the normal to the ab plane": 42}, "electron_density_of_states_mass_mₑ": 2.6, "effective_density_of_conduction_states_at_300_K_per_cm3": 1.1e+20, "conduction_bottom_at": "zone-boundary point k = (1, 0, 0)", "distance_to_the_next_conduction_band_eV": 0.1, "hole_mass_mₑ": 3.0, "hole_masses_by_direction_mₑ": {"along b": 1.1, "along c": 18, "normal to the bc plane": "over 50"}, "hole_density_of_states_mass_mₑ": 8.8, "effective_density_of_valence_states_at_300_K_per_cm3": 6.5e+20, "valence_top_at": "zone-boundary point k = (0.5, 0.5, 0)", "distance_to_the_next_valence_band_eV": 0.0}, "structure": {"cell": {"a": 13.262, "b": 3.95, "c": 7.407, "beta": 105.07}, "sites": [["K", "4i", 0.1428, 0, 0.0648], ["Nd", "4i", 0.1495, 0, 0.5794], ["Pd", "4i", 0.4937, 0, 0.7268], ["O", "4i", 0.0063, 0, 0.3051], ["O", "4i", 0.3322, 0, 0.6346], ["O", "4i", 0.348, 0, 0.2188]], "relaxed_in": "r²SCAN", "starting_structure": "a measured one from the Crystallography Open Database"}, "ground_state": {"method": "r²SCAN", "program": "our DFT code", "energy_above_hull_meV_per_atom": 0, "magnetic_order_without_4f_moments": "none"}, "notes_on_the_results": {"notes": ["Holes, whose edge lies at the zone-boundary point k = (0.5, 0.5, 0): 1.08 mₑ along b, 18.0 along c and 290 normal to the bc plane, with a harmonic mean of 3.05. Their density-of-states mass, with all bands and valleys, is 8.78 mₑ. At the edge's own wavevector, the next band lies 0.04 eV lower. Among the states within 0.1 eV of the edge, that vertical distance falls to zero.", "The gap of these bands, 0.88 eV, is well under HSE06's, 2.36, so a light band's mass is probably too light.", "The remaining notes are on the crystal's structure and ground state.", "In our tests on compounds of Rh, Ir, Pd, Pt or Au with oxygen or a halogen, so narrow a gap in r²SCAN was typically 45 to 65% narrower than HSE06's, which may itself be too wide."], "on_the_method": {"known_error": "We have no test on bands as narrow as its holes', whose masses depend strongly on the functional, and whose real carriers often hop as small polarons."}}, "run_times": {"this_property": ["Our DFT code, r²SCAN single point with band energies, 5 runs (12 atoms, 128 k-points): from 9 s (bands at 82 k-points) to 12 s (bands at 296 k-points) on 16 vCPUs (AMD EPYC), summing to 54 s.", "BoltzTraP2, band interpolation and Boltzmann transport (12 atoms, 6 bands, 593 irreducible k-points): 8 s on 4 vCPUs (AMD EPYC).", "Together these used 15 vCPU-minutes."]}}